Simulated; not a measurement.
{"formula": "Ba2Cu3CmO6", "space_group": "P4/mmm", "property": "orbital make-up of the electronic states", "method": {"name": "r²SCAN+U (U = 3 eV on Cu), with Löwdin's projections of the states", "program": "our DFT code", "known_error": "In our tests on eleven compounds of Cr to Ni, VASP's U, which acts on other orbitals than our DFT code's, gave the d states 1 to 9 points more of the valence edge, in one made the lowest empty state another band's, and moved the d states' centre up by up to 0.4 eV and the anion's p down by up to 0.6 in the five where those were compared, while another choice of orbitals often changes a share by 10 to 60% of itself."}, "notes": ["Our DFT code projects the states on free atoms' orbitals, made orthogonal by Löwdin's method, and our own script averages over energy, so counts and shares are approximate.", "A shell's centre is the mean energy of the middle 80% of its filled states, over all its element's atoms, and its marks are the means around their 10% and 90% points. Its count includes its share of the bonds, so a formally empty shell has one too.", "What a shell has below the lowest energy that is counted, as in the 2s bands of N, O and F, is left out, so its count can be short.", "Energies are from the valence-band top, and states are counted down to −12 eV, or −17 for Ba 5p. A shell may have gaps between its marks, so its centre is a mean and needn't be a level. Weight in a distant band can pull a mark far out, and the centre too.", "The U lowers the filled states of the shell that it acts on and raises the empty ones, so these figures depend on its size.", "In reality the 5f states of Cm are much changed by spin–orbit coupling and by correlation, which are left out, so their figures are only a rough guide.", "The shares of the highest filled and the lowest empty state are means over any states that are degenerate with them. Those within 0.3 eV can differ, since a flatter band nearby can outweigh that state.", "The rest of the states lies in shells that aren't named, such as most elements' outer s, or in no orbital, as between the atoms. Most metals' empty p shells aren't projected on, so their neighbours' counts and shares take in part of that weight.", "The empty d shell of Ba is projected on for the shares, and not for the counts.", "The d shells of Ba and Cm are wide enough to take in part of the neighbours' states, so their weight in the filled states can be too high.", "These states are calculated without spin–orbit coupling, which would split Ba 5p.", "The remaining notes are on the crystal's structure and ground state.", "Nearly all the compounds of Cm from which the hull is built are copies of like elements' compounds, so a missing competing phase is likelier than usual.", "In our tests on ten oxides and oxychlorides of divalent Cu, the gap in r²SCAN with a U missed measured ones by 0.4 eV on average, and was from 1.0 too narrow to 0.4 too wide.", "With spin–orbit coupling a gap in r²SCAN+U is usually too narrow, so it needn't be nearer the real one than the gap without.", "r²SCAN+U can choose the wrong magnetic order, or give one to a crystal that really has none."], "caution": "The crystal's structure or ground state is in some doubt; see the notes after the results.", "structure": {"cell": {"a": 3.891, "c": 11.904}, "sites": [["Ba", "2g", 0, 0, 0.1922], ["Cu", "1c", 0.5, 0.5, 0], ["Cu", "2h", 0.5, 0.5, 0.3549], ["Cm", "1b", 0, 0, 0.5], ["O", "2h", 0.5, 0.5, 0.1521], ["O", "4i", 0, 0.5, 0.3728]], "relaxed_in": "r²SCAN+U (U = 3 eV on Cu)", "starting_structure": "a calculated one, made by putting other elements into a structure from the Materials Project or the Crystallography Open Database, with its cell estimated from like compounds, by learned potentials and a fit to DFT's volumes"}, "values": {"filled_shells": {"Ba 5p": {"electrons_per_atom": 5.9, "centre_eV": -11.64, "lower_mark_eV": -11.9, "upper_mark_eV": -10.7}, "Cu 3d": {"electrons_per_atom": 9.4, "centre_eV": -3.69, "lower_mark_eV": -5.7, "upper_mark_eV": -1.5}, "Cm 6d": {"electrons_per_atom": 1.2, "centre_eV": -3.85, "lower_mark_eV": -6.3, "upper_mark_eV": -2.0}, "Cm 5f": {"electrons_per_atom": 7.1, "centre_eV": -1.28, "lower_mark_eV": -2.6, "upper_mark_eV": -0.5}, "O 2p": {"electrons_per_atom": 5.2, "centre_eV": -2.86, "lower_mark_eV": -5.6, "upper_mark_eV": -0.8}}, "shares_within_0.3_eV_of_the_valence_band_top_percent": {"O 2p": 47, "Cm 5f": 37, "Cu 3d": 11, "Ba 5d": 2, "the rest": 3}, "shares_within_0.3_eV_of_the_conduction_band_bottom_percent": {"Cu 3d": 66, "O 2p": 19, "Cm 5f": 2, "Cm 6d": 1, "the rest": 13}, "shares_of_the_highest_filled_state_percent": {"Cm 5f": 52, "O 2p": 46, "Ba 5d": 2, "the rest": 1}, "shares_of_the_lowest_empty_state_percent": {"Cu 3d": 68, "O 2p": 14, "Cm 5f": 2, "Cm 6d": 1, "the rest": 15}}, "ground_state": {"method": "r²SCAN+U", "program": "our DFT code", "energy_above_hull_meV_per_atom": 0, "magnetic_order": "antiferromagnetic"}, "notes_on_the_results": {"notes": ["The highest energy at which Ba 5p holds most of the states is −11.19 eV, and the next band begins 3.90 eV above that.", "The remaining notes are on the crystal's structure and ground state.", "The electrons with a U may settle in several states, and this is the lowest that a search found in this cell.", "The ground state's band edges weren't searched for again with spin–orbit coupling, so its gap with that may be too wide."]}, "run_times": {"this_property": ["Our DFT code, r²SCAN+U single point with density of states, 2 runs (24 atoms, 108 k-points, 500-point k-mesh for the density of states, spin-polarised): 4.5 to 5.3 min each on 16 vCPUs (Intel Xeon).", "Of these, the runs added for the analysis of the shells (methods run: r²SCAN+U) used 72 vCPU-minutes.", "Of these, the runs added for the analysis of the band edges (methods run: r²SCAN+U) used 86 vCPU-minutes.", "A calculation may also rest on runs that weren't added for it."]}}